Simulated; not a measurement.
{"formula": "RbBi2", "space_group": "Fd-3m", "property": "the elastic constants, and the bulk, shear and Young's moduli, in a hybrid", "method": {"name": "small strains in a hybrid, starting from the crystal as relaxed in r²SCAN0", "program": "dft", "run_in": "r²SCAN0", "as_run": ["There are no reliable elastic constants in r²SCAN0. The stiffness against some strain depends too strongly on the k-mesh. With 125 k-points on the coarse mesh in place of 64, some strain costs next to nothing, or lowers the energy."], "in_general": "The crystal is strained slightly along each independent direction, in the hybrid that relaxed it and its own magnetic order. Each cell's atoms are relaxed on a coarse k-mesh, and r²SCAN's change of stress on a fine one corrects for that, except in a magnetic or correlated insulator, or where a strain nearly closes r²SCAN's gap. The moduli are Hill's means at 0 K. The DFT code relaxes the crystal and each strained cell's atoms, and gives the stresses. Our own scripts combine them and fit the constants.", "caveats": ["Those differ slightly, which adds to the error of any difference between the runs, and can by itself fail a check."]}, "caution": "Some of these results are doubtful; see the notes after them.", "values": {"bulk_modulus_in_GPa": null, "shear_modulus_in_GPa": null, "Young's_modulus_in_GPa": null}, "structure": {"origin_choice": 2, "cell": {"a": 9.603}, "sites": [["Rb", "8a", 0.125, 0.125, 0.125], ["Bi", "16d", 0.5, 0.5, 0.5]], "relaxed_in": "r²SCAN0", "starting_structure": "a calculated one from the Materials Project"}, "notes_on_the_results": {"notes": ["There are no reliable elastic constants in r²SCAN0. The stiffness against some strain depends too strongly on the k-mesh. With 125 k-points on the coarse mesh in place of 64, some strain costs next to nothing, or lowers the energy.", "A linear fit to the stresses all the same gives, in GPa, C₁₁ = 45.1, C₁₂ = 26.5, C₄₄ = 3.9 (atoms relaxed under strains of about 2%). Hill's mean of those gives a bulk modulus of 32.7 GPa and a shear modulus of 5.6 GPa. These numbers may be far off, and don't count as results."]}, "run_times": {"this_calculation": ["r²SCAN relaxation in a fixed cell for the elastic constants, 3 runs (6 atoms, 10×10×10 k-mesh): from 6 s (1 step) to 21 s (3 steps) on 16 vCPUs, summing to 47 s.", "r²SCAN0 relaxation in a fixed cell for the elastic constants, 2 runs (6 atoms, 4×4×4 k-mesh, 3 steps): 94 s to 2.5 min each on 16 vCPUs (AMD EPYC).", "r²SCAN single point for the elastic constants, 4 runs (6 atoms): from 5 s (4×4×4 k-mesh) to 6 s (5×5×5 k-mesh) on 4 vCPUs (AMD EPYC), summing to 22 s.", "r²SCAN single point for the elastic constants, 2 runs (6 atoms, 10×10×10 k-mesh): 7 s each on 16 vCPUs (AMD EPYC).", "r²SCAN0 single point for the elastic constants, 2 runs (6 atoms, 5×5×5 k-mesh): 97 s to 2.7 min each on 16 vCPUs.", "Together these used 2.5 vCPU-hours."]}}